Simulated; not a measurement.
{"formula": "Sc11Cu4Al9", "space_group": "Cmmm", "property": "relaxed structure and formation energy", "method": {"name": "r²SCAN", "program": "dft", "known_error": "On alloys and other crystals with few anions or none in our tests, it missed measured formation enthalpies by 0.05 eV per atom and volumes by 1.5% on average. Its competing phases and elements may have used any of our builds. Put on one zero, their energies agreed within 0.13 meV per atom in nine of ten, but about one magnetic run in fifty ended in another state."}, "notes": ["A learned potential took the relaxation's first steps, and DFT finished it. No distortion of lower symmetry was looked for, except any that an order of spins or orbitals brings, so the crystal may be unstable against one.", "The hull is built from a list of measured and predicted phases of these elements, in the same method. Most of those were relaxed by a learned potential and then loosely by DFT, which in a few left the potential's cell as it was.", "In our tests the cohesive energies of 22 transition metals missed by 0.4 eV per atom on average, and a compound carries its elements' errors in proportion.", "The states at the Fermi level are averaged over about 0.1 eV.", "A label such as Sc1 counts that element's sites, in the structure's order.", "The formation energy is relative to hcp Sc (ferromagnetic in r²SCAN, unlike the real metal; the moments lower that metal by about 40 meV per Sc atom), fcc Cu and fcc Al.", "Our list of phases has no other structure of this formula, so none was compared."], "structure": {"cell": {"a": 13.31, "b": 20.036, "c": 3.295}, "sites": [["Sc", "2a", 0, 0, 0], ["Sc", "4g", 0.3048, 0, 0], ["Sc", "4i", 0, 0.1608, 0], ["Sc", "4i", 0, 0.3701, 0], ["Sc", "8p", 0.2371, 0.1744, 0], ["Cu", "8q", 0.153, 0.3989, 0.5], ["Al", "2c", 0.5, 0, 0.5], ["Al", "8q", 0.1038, 0.2649, 0.5], ["Al", "8q", 0.1463, 0.0709, 0.5]], "relaxed_in": "r²SCAN", "before_relaxation": {"source": "a calculated one from the Alexandria database", "space_group": "Cmmm", "cell": {"a": 13.346, "b": 20.107, "c": 3.317}, "sites": [["Sc", "2a", 0, 0, 0], ["Sc", "4g", 0.3043, 0, 0], ["Sc", "4i", 0, 0.1606, 0], ["Sc", "4i", 0, 0.3702, 0], ["Sc", "8p", 0.2364, 0.1744, 0], ["Cu", "8q", 0.153, 0.3989, 0.5], ["Al", "2c", 0.5, 0, 0.5], ["Al", "8q", 0.1039, 0.2648, 0.5], ["Al", "8q", 0.1452, 0.0712, 0.5]]}}, "values": {"formation_energy_eV_per_atom": -0.461, "energy_above_hull_meV_per_atom": 2, "cohesive_energy_eV_per_atom": 4.3, "band_gap_eV": 0.0, "states_at_fermi_level_per_eV_per_atom": 0.58, "unenhanced_sommerfeld_coefficient_mJ_per_K2_per_mol_of_atoms": 1.38, "density_g_per_cm3": 3.75, "volume_Å3_per_atom": 18.31, "magnetic_order": "none", "dimensions_of_bonding": 3, "is_polar": false, "nearest_neighbours_Å": {"Sc–Cu": 2.65, "Cu–Al": 2.74, "Sc–Al": 2.91}, "neighbours": {"Sc1": "8 Al at 2.92 Å and 4 Sc (2 at 3.22 and 2 at 3.30 Å) [cuboctahedron]", "Sc2 and Sc4": "4 Cu at 2.67 to 2.68 Å, 6 Al at 3.01 to 3.08 Å and 2 Sc at 3.30 Å", "Sc3": "8 Al (4 at 3.00 and 4 at 3.12 Å) and 5 Sc (2 at 3.17, 1 at 3.22 and 2 at 3.30 Å)", "Sc5": "2 Cu at 2.65 Å, 6 Al (2 at 2.91, 2 at 2.95 and 2 at 3.02 Å) and 4 Sc (1 at 3.05, 1 at 3.17 and 2 at 3.30 Å)", "Cu": "6 Sc (2 at 2.65, 2 at 2.67 and 2 at 2.68 Å) and 3 Al (1 at 2.74, 1 at 2.76 and 1 at 2.87 Å)", "Al1": "4 Cu at 2.87 Å, 8 Sc at 3.08 Å and 2 Al at 3.30 Å", "Al2 and Al3": "1 Cu at 2.74 to 2.76 Å, 3 Al (1 at 2.76 to 2.84 and 2 at 3.30 Å) and 8 Sc at 2.91 to 3.12 Å [distorted anticuboctahedron]"}, "shortest_distances_of_other_pairs_Å": {"Cu–Cu": 3.3}, "lowest_mixture_of_other_formulas": [{"formula": "Sc5Cu2Al4", "space_group": "Pbam", "share_of_atoms": 0.917, "formation_energy_eV_per_atom": -0.461, "structure_is_by_analogy": true}, {"formula": "ScAl", "space_group": "Pbam", "share_of_atoms": 0.083, "formation_energy_eV_per_atom": -0.479, "structure_is_from": "OQMD"}], "energy_above_that_mixture_meV_per_atom": 2}, "notes_on_the_results": {"notes": ["The relaxed crystal is itself among the listed phases, one from Alexandria.", "No lower state came from starting with parallel or opposed spins."]}, "run_times": {"relaxation_and_ground_state": ["The learned potential PET-MAD, first guess at the structure, which DFT may not use (24 atoms): 14 s on 4 vCPUs (AMD EPYC).", "r²SCAN single point, 2 runs (24 atoms): 36 s (96 k-points, light settings) and 62 s (24 k-points, spin-polarised) on 4 vCPUs (Intel Xeon).", "r²SCAN single point (24 atoms, 216 k-points): 19 s on 16 vCPUs (AMD EPYC).", "r²SCAN single point (48 atoms, 48 k-points, spin-polarised, light settings): 4 s on one H100 GPU.", "r²SCAN relaxation (24 atoms, 99 k-points, 5 steps): 15 s on 16 vCPUs (AMD EPYC).", "r²SCAN single point, 9 runs (light settings): from 10 s (24 atoms, 108 k-points) to 43 s (48 atoms, 54 k-points, spin-polarised) on 16 vCPUs (AMD EPYC), summing to 3.8 min.", "r²SCAN single point with band energies (24 atoms, 108 k-points, bands at 120 k-points): 94 s on 4 vCPUs (Intel Xeon 6975P-C).", "Together these used 84 vCPU-minutes and 4 s of an H100."]}}